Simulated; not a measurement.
{"formula": "SrLa4Sb5", "space_group": "Immm", "property": "relaxed structure and formation energy", "method": {"name": "r²SCAN+rVV10", "program": "our DFT code"}, "notes": ["A learned potential took the relaxation's first steps, and DFT finished it. No distortion of lower symmetry was looked for, except any that an order of spins or orbitals brings, so the crystal may be unstable against one.", "The values with spin–orbit coupling rest on a further run, with no atom moved. All the others leave it out. In our tests on six compounds, our DFT code and VASP differed by 0.01 eV per atom on average in the coupling's effect on the formation energy.", "The hull is built from a list of measured and predicted phases of these elements, in the same method. Most of those were relaxed by a learned potential and then loosely by DFT, which in a few left the potential's cell as it was.", "The states at the Fermi level are averaged over about 0.1 eV.", "A label such as La1 counts that element's sites, in the structure's order.", "Our list of phases has no other structure of this formula, so none was compared."], "values": {"formation_energy_eV_per_atom": -1.396, "energy_above_hull_meV_per_atom": 52, "cohesive_energy_eV_per_atom": 4.68, "band_gap_eV": 0.0, "states_at_fermi_level_per_eV_per_atom": 0.5, "unenhanced_sommerfeld_coefficient_mJ_per_K2_per_mol_of_atoms": 1.18, "density_g_per_cm3": 5.89, "volume_Å3_per_atom": 35.28, "magnetic_order": "none", "formation_energy_with_spin_orbit_eV_per_atom": -1.407, "band_gap_with_spin_orbit_eV": 0.0, "states_at_fermi_level_with_spin_orbit_per_eV_per_atom": 0.38, "dimensions_of_bonding": 3, "is_polar": false, "nearest_neighbours_Å": {"La–Sb": 3.21, "Sr–Sb": 3.28}, "neighbours": {"Sr": "6 Sb (2 at 3.28 and 4 at 3.36 Å) [octahedron]", "La1": "6 Sb (2 at 3.21, 2 at 3.28 and 2 at 3.29 Å) [octahedron]", "La2": "6 Sb (2 at 3.26 and 4 at 3.28 Å) [octahedron]", "Sb1": "4 La at 3.26 Å and 2 Sr at 3.28 Å", "Sb2": "4 La (2 at 3.21 and 2 at 3.28 Å) and 2 Sr at 3.36 Å", "Sb3": "6 La (4 at 3.28 and 2 at 3.29 Å) [octahedron]"}, "lowest_mixture_of_other_formulas": [{"formula": "LaSb", "space_group": "Fm-3m", "share_of_atoms": 0.8, "formation_energy_eV_per_atom": -1.52, "structure_is_from": "the Materials Project"}, {"formula": "SrSb", "space_group": "P-62m", "share_of_atoms": 0.2, "formation_energy_eV_per_atom": -1.161, "structure_is_by_analogy": true}], "energy_above_that_mixture_meV_per_atom": 52}, "structure": {"cell": {"a": 4.633, "b": 6.554, "c": 23.239}, "sites": [["Sr", "2a", 0, 0, 0], ["La", "4i", 0, 0, 0.2006], ["La", "4i", 0, 0, 0.4013], ["Sb", "2d", 0.5, 0, 0.5], ["Sb", "4j", 0.5, 0, 0.1049], ["Sb", "4j", 0.5, 0, 0.3011]], "relaxed_in": "r²SCAN+rVV10", "before_relaxation": {"source": "a calculated one from the Alexandria database", "space_group": "Immm", "cell": {"a": 4.642, "b": 6.569, "c": 23.337}, "sites": [["Sr", "2a", 0, 0, 0], ["La", "4i", 0, 0, 0.2009], ["La", "4i", 0, 0, 0.4012], ["Sb", "2d", 0.5, 0, 0.5], ["Sb", "4j", 0.5, 0, 0.1054], ["Sb", "4j", 0.5, 0, 0.3013]]}}, "notes_on_the_results": {"notes": ["The formation energy is relative to fcc Sr (ferromagnetic in r²SCAN+rVV10, unlike the real metal; the moments lower that metal by about 8 meV per Sr atom), double hcp La and rhombohedral Sb.", "No lower state came from starting with parallel spins."], "on_the_method": {"known_error": "On compounds with a large volume per atom in our tests, it missed measured formation enthalpies by 0.06 eV per atom and volumes by 1.7% on average. Its competing phases and elements may have used any of our builds. Put on one zero, their energies agreed within 0.13 meV per atom in nine of ten, but about one magnetic run in fifty ended in another state."}}, "run_times": {"relaxation_and_ground_state": ["The learned potential PET-MAD, first guess at the structure, which DFT may not use (10 atoms): 9 s on 4 vCPUs (Intel Xeon).", "Our DFT code, r²SCAN+rVV10 single point, 2 runs (10 atoms): 13 s (96 k-points, light settings) and 15 s (25 k-points, spin-polarised) on 4 vCPUs (AMD EPYC).", "Our DFT code, r²SCAN+rVV10 single point, 2 runs (10 atoms, 96 k-points, spin-polarised, light settings): 9 to 10 s each on 16 vCPUs (AMD EPYC).", "Our DFT code, r²SCAN+rVV10 relaxation, 2 runs (10 atoms): 16 s (120 k-points, 5 steps) and 19 s (288 k-points, 4 steps) on 16 vCPUs (AMD EPYC).", "Our DFT code, r²SCAN+rVV10 single point with band energies (10 atoms, 120 k-points, bands at 117 k-points): 14 s on 16 vCPUs (AMD EPYC).", "Our DFT code, r²SCAN+rVV10 single point with density of states (10 atoms, 64 k-points, 512-point k-mesh for the density of states): 14 s on 16 vCPUs (AMD EPYC).", "Our DFT code, r²SCAN+rVV10+SOC single point with density of states (10 atoms, 64 k-points, 512-point k-mesh for the density of states): 45 s on 16 vCPUs (AMD EPYC).", "Together these used 36 vCPU-minutes."]}}